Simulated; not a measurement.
{"formula": "KLiTeI6", "space_group": "P312", "property": "effective masses", "method": {"name": "r²SCAN+rVV10 without spin–orbit coupling or phonons, as the bare bands' conductivity masses, averaged over each edge's carriers at 300 K", "program": "The DFT code and BoltzTraP2 26.3.1", "known_error": "We have no test on bands as narrow as its holes', whose masses depend strongly on the functional, and whose real carriers often hop as small polarons, while in our tests the electrons' masses of 12 semiconductors were 8% off HSE06's."}, "notes": ["A carrier's mass is the harmonic mean over directions.", "The distance to the next band is the least at one k-point, among the states within 0.1 eV of the edge.", "Spin–orbit coupling on its heavy atoms can change the masses markedly.", "Coordinates of k are in the reciprocal axes of the conventional cell.", "The remaining notes are on the crystal's structure and ground state.", "The gap of a halide in r²SCAN+rVV10 is typically 25 to 35% too narrow, by our tests.", "With spin–orbit coupling a gap in r²SCAN+rVV10 is usually too narrow, so it needn't be nearer the real one than the gap without."], "structure": {"cell": {"a": 7.582, "c": 7.431}, "sites": [["K", "1a", 0, 0, 0], ["Li", "1d", "1/3", "2/3", 0.5], ["Te", "1f", "2/3", "1/3", 0.5], ["I", "6l", 0.0018, 0.3693, 0.7301]], "relaxed_in": "r²SCAN+rVV10", "starting_structure": "a calculated one from the Alexandria database"}, "values": {"electron_mass_mₑ": 1.1, "electron_masses_by_direction_mₑ": {"in the ab plane": 1.5, "along c": 0.79}, "electron_density_of_states_mass_mₑ": 3.4, "effective_density_of_conduction_states_at_300_K_per_cm3": 1.6e+20, "conduction_bottom_at": "near k = (0.33, 0.33, 0.2)", "distance_to_the_next_conduction_band_eV": 0.09, "hole_mass_mₑ": 5.3, "hole_masses_by_direction_mₑ": {"in the ab plane": 4.8, "along c": 7.0}, "hole_density_of_states_mass_mₑ": 12, "effective_density_of_valence_states_at_300_K_per_cm3": 1e+21, "valence_top_at": "near k = (0.18, 0.18, 0.35)", "distance_to_the_next_valence_band_eV": 0.0}, "ground_state": {"method": "r²SCAN+rVV10", "program": "dft", "energy_above_hull_meV_per_atom": 55, "magnetic_order": "none"}, "run_times": {"this_property": ["r²SCAN+rVV10 single point with band energies, 3 runs (9 atoms, 3×3×3 k-mesh): from 11 s (bands at 2 k-points) to 21 s (bands at 24 k-points) on 4 vCPUs (Intel Xeon), summing to 51 s.", "r²SCAN+rVV10 single point with band energies, 4 runs (9 atoms, 3×3×3 k-mesh): from 18 s (bands at 142 k-points) to 61 s (bands at 320 k-points) on 16 vCPUs (Intel Xeon), summing to 2.4 min.", "BoltzTraP2, band interpolation and Boltzmann transport (9 atoms, 9 bands, 400 irreducible k-points): 12 s on 4 vCPUs (AMD EPYC).", "Together these used 42 vCPU-minutes."]}}